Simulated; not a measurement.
{"formula": "LiSc2TaO6", "space_group": "R3", "property": "relaxed structure and formation energy", "method": {"name": "r²SCAN", "program": "dft", "known_error": "On oxides and halides in our tests, it missed measured formation enthalpies by 0.07 eV per atom and volumes by 1% on average. Its competing phases and elements may have used any of our builds. Put on one zero, their energies agreed within 0.13 meV per atom in nine of ten, but about one magnetic run in fifty ended in another state."}, "notes": ["A learned potential took the relaxation's first steps, and DFT finished it. No distortion of lower symmetry was looked for, except any that an order of spins or orbitals brings, so the crystal may be unstable against one.", "The values with spin–orbit coupling rest on a further run, with no atom moved. All the others leave it out.", "The hull is built from a list of measured and predicted phases of these elements, in the same method. Most of those were relaxed by a learned potential and then loosely by DFT, which in a few left the potential's cell as it was.", "In our tests the cohesive energies of 22 transition metals missed by 0.4 eV per atom on average, and a compound carries its elements' errors in proportion.", "A label such as Sc1 counts that element's sites, in the structure's order.", "The formation energy is relative to bcc Li, hcp Sc (ferromagnetic in r²SCAN, unlike the real metal; the moments lower that metal by about 40 meV per Sc atom), bcc Ta and O₂ molecules.", "Our list of phases has no other structure of this formula, so none was compared.", "In a wide-gap oxide of Ti, V, Nb, Ta, Mo or W, the gap in r²SCAN is typically 0 to 15% below the measured edge of absorption, by our tests."], "values": {"formation_energy_eV_per_atom": -3.358, "energy_above_hull_meV_per_atom": 44, "cohesive_energy_eV_per_atom": 6.82, "band_gap_eV": 4.73, "gap_is_direct": false, "least_direct_gap_eV": 4.8, "density_g_per_cm3": 5.38, "volume_Å3_per_atom": 11.53, "magnetic_order": "none", "formation_energy_with_spin_orbit_eV_per_atom": -3.357, "band_gap_with_spin_orbit_eV": 4.67, "least_direct_gap_with_spin_orbit_eV": 4.74, "dimensions_of_bonding": 3, "is_polar": true, "nearest_neighbours_Å": {"Ta–O": 1.93, "Sc–O": 2.03, "Li–O": 2.04}, "neighbours": {"Li": "6 O (3 at 2.04 and 3 at 2.55 Å) [LiO₆ octahedron, uneven bonds, angles 71 to 111°]", "Sc1": "6 O (3 at 2.03 and 3 at 2.21 Å) [ScO₆ octahedron, angles 80 to 103°]", "Sc2": "6 O (3 at 2.11 and 3 at 2.15 Å) [ScO₆ octahedron, angles 76 to 99°]", "Ta": "6 O (3 at 1.93 and 3 at 2.07 Å) [TaO₆ octahedron, angles 79 to 102°]", "O1": "1 Ta at 1.93 Å, 2 Sc at 2.11 and 2.21 Å and 1 Li at 2.55 Å", "O2": "2 Sc at 2.03 and 2.15 Å, 1 Li at 2.04 Å and 1 Ta at 2.07 Å"}, "shortest_distances_of_other_pairs_Å": {"Sc–Ta": 2.92, "Li–Sc": 3.18, "Li–Ta": 3.65, "Sc–Sc": 3.86}, "lowest_mixture_of_other_formulas": [{"formula": "Sc2O3", "space_group": "Ia-3", "share_of_atoms": 0.5, "formation_energy_eV_per_atom": -3.857, "structure_is_from": "the Materials Project"}, {"formula": "LiTaO3", "space_group": "R3c", "share_of_atoms": 0.5, "formation_energy_eV_per_atom": -2.946, "structure_is_from": "the Materials Project"}], "energy_above_that_mixture_meV_per_atom": 44}, "structure": {"cell": {"a": 5.278, "c": 14.335}, "sites": [["Li", "3a", 0, 0, 0], ["Sc", "3a", 0, 0, 0.2307], ["Sc", "3a", 0, 0, 0.7296], ["Ta", "3a", 0, 0, 0.5259], ["O", "9b", 0.0028, 0.3522, 0.7995], ["O", "9b", 0.0524, 0.6796, 0.2905]], "relaxed_in": "r²SCAN", "before_relaxation": {"source": "a calculated one from the Alexandria database", "space_group": "R3", "cell": {"a": 5.325, "c": 14.487}, "sites": [["Li", "3a", 0, 0, 0], ["Sc", "3a", 0, 0, 0.2297], ["Sc", "3a", 0, 0, 0.7284], ["Ta", "3a", 0, 0, 0.5251], ["O", "9b", 0.0022, 0.3511, 0.7986], ["O", "9b", 0.0539, 0.682, 0.2898]]}}, "notes_on_the_results": {"notes": ["Through its 6 O, Li shares a face with 1 Sc, edges with 3 Sc, and corners with 3 Sc and 6 Ta. Through its 6 O, Sc1 shares a face with 1 Li, edges with 3 Ta, and corners with 3 Li and 6 Sc (Sc–O–Sc 128 to 135°). Through its 6 O, Sc2 shares a face with 1 Ta, edges with 3 Li, and corners with 6 Sc (Sc–O–Sc 128 to 135°) and 3 Ta. Through its 6 O, Ta shares a face with 1 Sc, edges with 3 Sc, and corners with 6 Li and 3 Sc.", "No moments survive from a start with parallel spins.", "The band gap is indirect, from a point near k = (0.47, 0.05, 0.36) to a point near k = (0.21, 0.26, 0). The least direct gap lies at a point near k = (0.33, 0.17, 0.24). Here k is in the reciprocal axes of the conventional cell."]}, "run_times": {"relaxation_and_ground_state": ["The learned potential PET-MAD, first guess at the structure, which DFT may not use (10 atoms): 13 s on 4 vCPUs (AMD EPYC).", "r²SCAN single point, 3 runs (10 atoms): from 5 s (4×4×4 k-mesh) to 15 s (7×7×7 k-mesh) on 4 vCPUs (Intel Xeon), summing to 32 s.", "r²SCAN relaxation (10 atoms, 98 k-points, 7 steps): 13 s on 4 vCPUs (Intel Xeon).", "r²SCAN single point with band energies, 3 runs (10 atoms, 98 k-points): from 8 s (bands at 30 k-points) to 15 s (bands at 82 k-points) on 4 vCPUs (Intel Xeon), summing to 33 s.", "r²SCAN+SOC single point with band energies (10 atoms, 4×4×4 k-mesh, bands at 12 k-points): 13 s on 4 vCPUs (Intel Xeon).", "Together these used 6.9 vCPU-minutes."]}}